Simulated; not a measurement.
{"formula": "ZrW4O12", "space_group": "I4/mmm", "property": "relaxed structure and formation energy", "method": {"name": "r²SCAN", "program": "dft", "known_error": "On oxides and halides in our tests, it missed measured formation enthalpies by 0.07 eV per atom and volumes by 1% on average. Its competing phases and elements may have used any of our builds. Put on one zero, their energies agreed within 0.13 meV per atom in nine of ten, but about one magnetic run in fifty ended in another state."}, "notes": ["A learned potential took the relaxation's first steps, and DFT finished it. No distortion of lower symmetry was looked for, except any that an order of spins or orbitals brings, so the crystal may be unstable against one.", "The values with spin–orbit coupling rest on a further run, with no atom moved. All the others leave it out.", "The hull is built from a list of measured and predicted phases of these elements, in the same method. Most of those were relaxed by a learned potential and then loosely by DFT, which in a few left the potential's cell as it was.", "In our tests the cohesive energies of 22 transition metals missed by 0.4 eV per atom on average, and a compound carries its elements' errors in proportion.", "The states at the Fermi level are averaged over about 0.1 eV.", "A label such as O1 counts that element's sites, in the structure's order.", "The formation energy is relative to ω-Zr (lower in r²SCAN than its usual form), bcc W and O₂ molecules.", "Our list of phases has no other structure of this formula, so none was compared."], "caution": "Some of these results are doubtful; see the notes after them.", "values": {"formation_energy_eV_per_atom": -2.394, "energy_above_hull_meV_per_atom": 118, "cohesive_energy_eV_per_atom": 6.61, "band_gap_eV": 0.0, "states_at_fermi_level_per_eV_per_atom": 0.25, "unenhanced_sommerfeld_coefficient_mJ_per_K2_per_mol_of_atoms": 0.6, "density_g_per_cm3": 8.01, "volume_Å3_per_atom": 12.43, "magnetic_order": "none", "formation_energy_with_spin_orbit_eV_per_atom": -2.384, "band_gap_with_spin_orbit_eV": 0.0, "states_at_fermi_level_with_spin_orbit_per_eV_per_atom": 0.26, "dimensions_of_bonding": 3, "is_polar": false, "nearest_neighbours_Å": {"W–O": 1.9, "Zr–O": 2.3}, "neighbours": {"Zr": "8 O at 2.30 Å [ZrO₈ cube]", "W": "6 O (2 at 1.90 and 4 at 1.96 Å) [WO₆ octahedron, angles 84 to 96°]", "O1": "2 W at 1.90 Å (148° apart)", "O2": "2 W at 1.96 Å (153° apart) and 1 Zr at 2.30 Å"}, "shortest_distances_of_other_pairs_Å": {"Zr–W": 3.25, "W–W": 3.65}, "lowest_mixture_of_other_formulas": [{"formula": "W18O49", "space_group": "P2/m", "share_of_atoms": 0.606, "formation_energy_eV_per_atom": -2.3, "structure_is_from": "the Materials Project"}, {"formula": "WO2", "space_group": "Pnma", "share_of_atoms": 0.217, "formation_energy_eV_per_atom": -2.102, "structure_is_from": "the Materials Project"}, {"formula": "ZrO2", "space_group": "P2_1/c", "share_of_atoms": 0.176, "formation_energy_eV_per_atom": -3.742, "structure_is_from": "the Materials Project"}], "energy_above_that_mixture_meV_per_atom": 118}, "structure": {"cell": {"a": 7.61, "c": 7.296}, "sites": [["Zr", "2a", 0, 0, 0], ["W", "8f", 0.25, 0.25, 0.25], ["O", "8h", 0.298, 0.298, 0], ["O", "16n", 0, 0.2431, 0.1878]], "relaxed_in": "r²SCAN", "before_relaxation": {"source": "a calculated one from the Alexandria database", "space_group": "I4/mmm", "cell": {"a": 7.858, "c": 7.429}, "sites": [["Zr", "2a", 0, 0, 0], ["W", "8f", 0.25, 0.25, 0.25], ["O", "8h", 0.3006, 0.3006, 0], ["O", "16n", 0, 0.2307, 0.1804]]}}, "notes_on_the_results": {"notes": ["In r²SCAN+U the crystal comes out antiferromagnetic instead.", "Through its 8 O, Zr shares edges with 8 W. Through its 6 O, W shares edges with 2 Zr, and corners with 6 W (W–O–W 148 to 153°).", "No lower state came from starting with parallel or opposed spins."]}, "run_times": {"relaxation_and_ground_state": ["The learned potential PET-MAD, first guess at the structure, which DFT may not use (17 atoms): 16 s on 4 vCPUs (Intel Xeon).", "r²SCAN single point, 9 runs (17 atoms): from 7 s (5×5×5 k-mesh, light settings) to 46 s (5×5×5 k-mesh, spin-polarised, light settings) on 4 vCPUs, summing to 2.6 min.", "r²SCAN single point, 8 runs: from 8 s (17 atoms, 8×8×8 k-mesh) to 23 s (34 atoms, 48 k-points, spin-polarised, light settings) on 16 vCPUs (AMD EPYC), summing to 1.7 min.", "r²SCAN relaxation, 2 runs (17 atoms): 10 s (192 k-points, 6 steps) and 13 s (8×8×8 k-mesh, 4 steps) on 16 vCPUs.", "r²SCAN single point with band energies (17 atoms, 6×6×6 k-mesh, bands at 106 k-points): 15 s on 4 vCPUs (AMD EPYC 9R45).", "r²SCAN single point with density of states (17 atoms, 5×5×5 k-mesh, 10×10×10 k-mesh for the density of states): 17 s on 4 vCPUs (Intel Xeon 6975P-C).", "r²SCAN+SOC single point with density of states (17 atoms, 5×5×5 k-mesh, 10×10×10 k-mesh for the density of states): 3 s on one H100 GPU.", "Together these used 47 vCPU-minutes and 3 s of an H100."]}}